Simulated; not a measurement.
{"material": "amorphous Ti₅₀Al₂₀Te₃₀ oxide", "nominal_atomic_percent": {"Al": 6.9, "O": 65.52, "Te": 10.34, "Ti": 17.24}, "how_its_cells_were_made": "The learned potential PET-MAD-S 1.6 cooled 6 melts of about 98 atoms (starting temperature 3200 to 3600 K) at 69 to 80 K/ps, with its pressure corrected to DFT's, to 45% of their starting temperature, and then to 300 K in a few ps. VASP, in r²SCAN+rVV10 without spin, then relaxed each glass's atoms and volume at 0 K. Springs kept the hot anions from pairing. So fast a quench leaves more disorder than a real glass has, and the composition may really crystallise or unmix.", "cell": "Number 2 of 6. One cell's values scatter about the glass's.", "atoms_in_the_cell": {"Al": 8, "O": 66, "Te": 10, "Ti": 17}, "structure": {"method": "A learned potential's quench, last relaxed in r²SCAN+rVV10 by our DFT code.", "cubic_cell_side_angstrom": 10.855, "positions_angstrom": {"Al": [[2.69, 10.25, 1.92], [2.73, 6.13, 9.44], [9.45, 3.36, 0.12], [4.39, 0.91, 0.19], [3.63, 7.54, 2.25], [1.09, 1.21, 7.8], [5.5, 3.38, 5.6], [1.26, 4.3, 8.17]], "O": [[5.4, 2.81, 2.38], [2.6, 4.29, 9.44], [4.61, 2.28, 10.04], [10.32, 8.36, 5.25], [9.05, 5.4, 4.49], [0.17, 8.54, 7.7], [1.01, 8.82, 10.36], [3.65, 0.56, 5.66], [3.64, 0.97, 1.79], [8.75, 10.33, 0.18], [2.88, 1.55, 8.2], [5.24, 3.07, 7.36], [10.13, 1.66, 0.23], [5.93, 0.05, 0.28], [4.55, 7.48, 3.83], [5.66, 9.69, 5.23], [0.35, 3.86, 0.51], [4.61, 7.14, 0.85], [6.16, 1.81, 5.04], [4.55, 9.62, 7.75], [2.15, 10.15, 3.66], [6.83, 8.55, 1.64], [3.97, 7.21, 6.52], [1.23, 2.06, 6.17], [7.74, 2.46, 0.56], [10.53, 8.98, 2.23], [2.85, 6.0, 2.75], [2.69, 3.56, 1.78], [4.44, 9.32, 2.2], [8.98, 3.46, 9.23], [10.1, 0.97, 7.3], [1.88, 7.68, 4.76], [6.83, 10.78, 3.11], [10.66, 4.41, 7.1], [1.13, 0.3, 1.3], [4.6, 5.93, 9.03], [0.57, 2.73, 8.76], [0.24, 6.2, 2.12], [0.05, 10.59, 4.74], [9.34, 0.74, 2.7], [2.62, 4.05, 6.98], [1.22, 6.11, 8.37], [6.15, 4.99, 5.4], [5.8, 8.25, 9.78], [2.09, 1.97, 3.9], [6.65, 7.55, 7.42], [9.91, 7.21, 10.84], [6.8, 5.39, 2.73], [7.26, 1.32, 8.96], [0.92, 0.38, 9.45], [3.18, 7.85, 9.16], [0.91, 4.49, 4.48], [8.57, 9.55, 7.05], [7.87, 3.14, 7.0], [7.5, 6.45, 10.47], [7.2, 7.79, 4.18], [3.4, 10.23, 10.72], [3.96, 3.44, 4.65], [1.94, 6.32, 0.21], [7.89, 2.86, 3.29], [1.37, 10.54, 6.8], [5.83, 4.55, 0.39], [9.67, 2.74, 5.26], [9.14, 6.67, 7.46], [8.73, 4.65, 1.13], [2.13, 8.47, 1.89]], "Te": [[2.27, 9.6, 9.19], [5.23, 0.1, 6.52], [8.2, 8.17, 8.29], [8.59, 6.58, 1.16], [1.14, 1.9, 10.72], [7.08, 3.22, 8.71], [3.32, 6.44, 4.85], [7.84, 1.16, 4.18], [10.0, 3.9, 3.84], [0.09, 6.85, 6.81]], "Ti": [[5.63, 6.17, 10.52], [0.67, 7.7, 0.88], [7.57, 0.78, 10.71], [10.39, 9.99, 6.49], [2.15, 3.4, 5.32], [1.58, 5.1, 1.54], [0.65, 8.89, 3.9], [6.76, 3.74, 1.79], [5.52, 8.98, 0.57], [3.76, 3.01, 8.57], [9.74, 2.86, 7.23], [3.62, 2.55, 2.86], [6.09, 9.07, 3.51], [10.1, 10.72, 1.43], [7.24, 5.96, 4.37], [4.84, 7.79, 8.0], [1.86, 0.49, 5.08]]}}, "density": {"method": "The volume that VASP's r²SCAN+rVV10 gave after the learned potential's quench.", "known_error": "It was 4% from the measured density (root mean square) in 45 oxide glasses and dense films.", "g_per_cm3": 4.36}, "thermal_conductivity": {"method": "Calculated by the harmonic theory of Allen and Feldman, in r²SCAN+rVV10 without spin, by our plane-wave PAW DFT code. That relaxed the cell's atoms again at its volume, to 0.003 eV/Å, and found its force constants by perturbation theory, at 500 eV and Γ. They were interpolated to 4×4×4 wavevectors, with the long-ranged forces of the Born charges. A mode's diffusivity sums its couplings to the others by the heat flux, and we gave that sum's delta function a Gaussian's standard deviation of 1.2 meV, which is four spacings of the lower half of the modes. The modes have Bose–Einstein statistics, and the structure is frozen at every temperature. Anharmonicity, the long free paths of sound waves, any electrons' heat and a film's interfaces are left out.", "known_error": "It usually reads low, and it failed its check on films. For about 55 bulk oxide glasses at room temperature, it gave a median 0.8 of the measured value, and 0.65 to 1.1 for eight in ten. About a quarter of those were measured as diffusivities, which we multiplied by our own heat capacities. For 19 oxide and nitride films the median was 0.8 too, but that range was 0.5 to 1.6, and it predicted the changes between one laboratory's films no better than assuming none. In–Zn and In–Ga–Zn oxides read 0.45 to 0.75, and no oxide of Hf or Zr could be checked. Other temperatures are nearly unchecked, and the cold values can be much lower still, as Si₃N₄'s was at 100 K.", "at_300_k_w_per_m_k": 0.853, "along_x_y_and_z_at_300_k_w_per_m_k": [0.834, 0.897, 0.828], "by_temperature_w_per_m_k": {"100 K": 0.388, "150 K": 0.56, "200 K": 0.689, "250 K": 0.783, "300 K": 0.853, "400 K": 0.942, "500 K": 0.993, "600 K": 1.02}}, "dielectric_response": {"method": "Perturbation theory in r²SCAN+rVV10 by our DFT code, on a shifted 2×2×2 mesh, with the ions' part from the harmonic modes at Γ. One soft mode can dominate that part in a cell.", "known_error": "These weren't themselves checked against measurements. In 356 oxide cells both constants were a median 2% above those of a method in VASP, whose static constant erred by about 25% against measured oxides. That one was 1.6 to 1.8 times too high for five of nine films with much La or Zr, and only 0.4 to 0.6 of the four highest measured constants, those of Nb₂O₅, SrTa₂O₆, LaLuO₃ and a bismuth borate.", "electronic_dielectric_constant": 4.62, "static_dielectric_constant": 29.7, "mean_born_charges_e": {"Al": 3.21, "O": -2.36, "Te": 4.67, "Ti": 4.92}}, "run_times": ["r²SCAN+rVV10 relaxation, perturbation theory with a field and Allen–Feldman sums in our DFT code (101 atoms): 588 s on 16 vCPUs (AMD EPYC)."]}